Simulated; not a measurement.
{"formula": "C10H8O4", "space_group": "P-1", "property": "Bader charges", "method": {"name": "r²SCAN+rVV10, with Bader's analysis of the density", "program": "our DFT code", "known_error": "In our tests on over 100 crystals, our DFT code's and VASP's mean charges of an element differed by 0.01 e in the median, and by about 0.3 e at most, in perchlorates, where our DFT code's match a calculation with all the electrons."}, "notes": ["Sites are numbered by element in the order of the structure's list, and are given only where an element's atoms differ by 0.05 e or more.", "A Bader charge is not an oxidation state: in a salt it's usually smaller, and in an alloy it also counts how the atoms share the space.", "Our own script averages the atoms' charges, and gives any maximum of the density on a bond between two like atoms of a non-metal or metalloid to those atoms.", "The remaining notes are on the crystal's structure and ground state.", "In a crystal of molecules, the gap in r²SCAN+rVV10 was typically 35 to 45% narrower than by G₀W₀ in our tests."], "structure": {"cell": {"a": 6.603, "b": 7.027, "c": 9.458, "alpha": 68.36, "beta": 85.39, "gamma": 69.98}, "sites": [["C", "2i", 0.1115, 0.4576, 0.2271], ["C", "2i", 0.1929, 0.2178, 0.268], ["C", "2i", 0.1965, 0.1397, 0.5513], ["C", "2i", 0.2264, 0.0747, 0.4247], ["C", "2i", 0.2395, 0.1307, 0.1564], ["C", "2i", 0.2413, 0.9898, 0.6988], ["C", "2i", 0.2997, 0.8513, 0.4551], ["C", "2i", 0.3175, 0.7645, 0.7238], ["C", "2i", 0.3202, 0.9026, 0.191], ["C", "2i", 0.3421, 0.6975, 0.6012], ["H", "2i", 0.0574, 0.4871, 0.7451], ["H", "2i", 0.1241, 0.5429, 0.1063], ["H", "2i", 0.1413, 0.3109, 0.5348], ["H", "2i", 0.2008, 0.5069, 0.2916], ["H", "2i", 0.2235, 0.2331, 0.037], ["H", "2i", 0.2783, 0.9424, 0.9133], ["H", "2i", 0.3995, 0.5264, 0.6189], ["H", "2i", 0.4508, 0.4763, 0.8726], ["O", "2i", 0.2134, 0.0603, 0.8159], ["O", "2i", 0.3376, 0.7718, 0.3404], ["O", "2i", 0.3644, 0.6238, 0.8685], ["O", "2i", 0.3784, 0.8061, 0.1008]], "relaxed_in": "r²SCAN+rVV10", "starting_structure": "a measured one from the Crystallography Open Database"}, "values": {"mean_charges_e": {"C": 0.32, "H": 0.21, "O": -1.22}, "charges_of_unlike_sites_e": {"C1": -0.02, "C2": 0.0, "C3": 0.0, "C4": 0.05, "C5": 0.01, "C6": 0.6, "C7": 0.46, "C8": 0.58, "C9": 1.46, "C10": 0.02, "H1": 0.05, "H2": 0.06, "H3": 0.06, "H4": 0.05, "H5": 0.09, "H6": 0.65, "H7": 0.11, "H8": 0.64, "O1": -1.22, "O2": -1.19, "O3": -1.2, "O4": -1.25}, "mean_basin_volumes_Å3": {"C": 8.8, "H": 5.1, "O": 15.6}}, "ground_state": {"method": "r²SCAN+rVV10", "program": "our DFT code", "energy_above_hull_meV_per_atom": 206, "magnetic_order": "none"}, "notes_on_the_results": {"notes": ["The remaining notes are on the crystal's structure and ground state.", "Its volume ends 6% smaller than in the measured structure from which it began. The calculation leaves out thermal and zero-point expansion."]}, "run_times": {"this_property": ["Our DFT code, r²SCAN+rVV10 single point with Bader charges (44 atoms, 120 k-points): 23 s on 16 vCPUs (Intel Xeon)."]}}